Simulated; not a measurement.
{"formula": "ScRuGe2", "space_group": "Pbam", "property": "surface energy and work function", "of": {"face": "(0 1 0)", "terminations": ["2 Ge, with 2 Sc at 0.53 Å beneath it as cut", "2 Ge, with ScGe2 at 0.65 Å beneath it as cut"]}, "method": {"name": "r²SCAN on a slab", "program": "dft", "known_error": "In our r²SCAN tests, work functions were 0.2 eV too low on average and up to 0.7 (37 faces of 16 crystals), and five elements' mean surface energies within 21% of measurement; compounds' are untested."}, "notes": ["The surface stress is rough: in our test on one face of a metal, it went from 0.8 to 1.9 N/m with the mesh and the thickness.", "The cut parts a slightly buckled plane of atoms, and a face that ends in the whole plane can have very different values.", "The cut breaks 19.9 Sc–Ge (2.87 to 3.04 Å), 10.6 Sc–Ru (3.10 to 3.13 Å), 7.9 Ru–Ge (2.52 to 2.67 Å), 5.3 Sc–Sc (3.42 to 3.44 Å), 2.6 Ge–Ge (2.49 to 2.50 Å) and 2.6 Ru–Ru (2.85 Å) bonds per nm², for the two new faces together.", "The slab's two sides differ, so its energy and stress are their means, and any pair of numbers is in the order of the terminations.", "The slab is bare and stoichiometric. A learned potential (PET-OMat) chose its cut and starting positions, from which r²SCAN relaxed it, with its middle held. A reconstruction may have been missed, and no other thickness was tried."], "values": {"mean_surface_energy_J_per_m2": 1.55, "work_function_eV": [3.68, 4.29], "mean_tensile_surface_stress_averaged_over_directions_N_per_m": 0.9, "outer_atoms_move_out_from_slab_middle_A": [{"Ge": {"least": -0.21, "greatest": -0.09}}, {"Ge": {"least": -0.24, "greatest": -0.07}}]}, "structure": {"cell": {"a": 9.319, "b": 10.372, "c": 8.102}, "sites": [["Sc", "4g", 0.1642, 0.1782, 0], ["Sc", "8i", 0.1779, 0.4496, 0.2443], ["Ru", "4e", 0, 0, 0.2466], ["Ru", "8i", 0.0862, 0.7368, 0.25], ["Ge", "4g", 0.0355, 0.6157, 0], ["Ge", "4g", 0.1328, 0.8963, 0], ["Ge", "4h", 0.0296, 0.6173, 0.5], ["Ge", "4h", 0.1264, 0.8998, 0.5], ["Ge", "8i", 0.1621, 0.1792, 0.3449]], "relaxed_in": "r²SCAN", "starting_structure": "a calculated one from the Materials Project", "slab": {"atoms": 48, "thickness_A": 10.4, "surface_cell": {"a": 8.1, "b": 9.32, "gamma": 90.0}}}, "ground_state": {"method": "r²SCAN", "program": "dft", "energy_above_hull_meV_per_atom": 0, "magnetic_order": "none"}, "notes_on_the_results": {"notes": ["Another cut of this face gives 1.66 J/m²."]}, "run_times": {"this_property": ["The learned potential PET-OMat, first guess at the structure, which DFT may not use (48 atoms): 8 s on 4 vCPUs (Intel Xeon).", "The learned potential PET-OMat, screening and relaxations of candidate slabs, 4 runs: from 68 s (at most 112 atoms, 1 face) to 5.0 min (at most 112 atoms, 7 faces) on 16 vCPUs, summing to 14 min.", "r²SCAN relaxation in a fixed cell, 3 runs (cell with vacuum): from 1.9 min (48 atoms, 20 k-points, 7 steps) to 3.6 min (96 atoms, 15 k-points, 7 steps) on 16 vCPUs (Intel Xeon), summing to 8.8 min.", "r²SCAN single point, 4 runs: from 57 s (48 atoms, 42 k-points, cell with vacuum) to 4.8 min (96 atoms, 28 k-points, cell with vacuum) on 16 vCPUs, summing to 11 min.", "r²SCAN single point, 2 runs: 1.9 min (48 atoms, 280 k-points) and 4.0 min (96 atoms, 42 k-points, cell with vacuum) on 16 vCPUs (AMD EPYC).", "r²SCAN single point (48 atoms, 294 k-points): 5 s on one H100 GPU.", "r²SCAN relaxation in a fixed cell (96 atoms, 20 k-points, cell with vacuum, 7 steps): 5.1 min on 16 vCPUs (AMD EPYC).", "Together these used 12 vCPU-hours and 5 s of an H100.", "These runs were for 4 cuts of its faces together."]}}